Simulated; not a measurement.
{"material": "amorphous SiO₂/largely crystalline HfO₂ with an oxide layer of 50% Ca and 50% U", "family": "dipole layers between amorphous silica and largely crystalline hafnia", "design": {"dopant": "U", "codopant": "Ca", "share": 50}, "added_cations_1e14_per_cm2": {"Ca": 3.63, "U": 3.63}, "method": "Learned potentials made this structure. NEP89 quenched the two films, and PET-MAD relaxed them, and then, with every mass set to 25 u, melted the middle of the stack at 5000 K, held it at 3200 K for 4.5 ps, cooled it to 1400 K in 9 ps and then to 100 K, and relaxed it. r²SCAN at 500 eV (PAW, Γ point, dipole correction) then relaxed it for up to 12 steps, towards 0.12 eV/Å. Atoms tagged 0 stayed where the potentials put them, and those tagged 2 moved as one body. The undoped stacks' and crystalline oxides' values were calculated beforehand in the DFT code, with the same PAW files. A threshold shift is the vacuum step of a blank, which is the same stack with a layer of HfO₂, less this stack's.", "check_against_measurements": "This method missed its check: for six elements, differences between mean shifts were 0.32 V off, where 0.25 was allowed and predicting no change gives 0.44. That supports a large change's direction, and not its size. The other quantities are unchecked. No measured shift was compared for Ca. No measured shift was compared for U.", "limits": "There is no silicon channel, gate metal or fixed charge, and the layer was put at the interface by hand. The potentials have no explicit long-range electrostatics. PET-MAD's energies favour large dipoles more than r²SCAN's do, so it probably exaggerates differences between layers. The slab's free faces can set its gap. The melt's height is fixed by an assumed volume for each oxide, which the added thickness mostly repeats.", "note": "This is one small glass. Its step scatters from glass to glass by 0.6 to 1.2 V, depending on the layer, so only the mean of many is a prediction. A state's shares are as the DFT code divides it among the atoms, and another division would give other shares.", "zero_of_the_shifts": "The blank only adds HfO₂ to HfO₂, which should shift nothing, yet its vacuum step lies 0.26 ± 0.05 V from that of the stack with no layer, for an unknown cause. So the zero of these shifts is unsure by about that much, and those from the blank were mostly more negative than the measured ones.", "threshold_shift_of_all_cells_V": {"mean": -0.321, "standard_error": 0.074, "cells": 124, "mean_from_the_stack_with_no_layer": -0.041}, "r2SCAN": {"vacuum_step_hafnia_less_silica_eV": 0.532, "slab_gap_eV": 1.725, "highest_filled_state_shares": {"O": 0.95, "Si": 0.0, "Hf": 0.04, "Ca": 0.0, "U": 0.0}, "lowest_empty_state_shares": {"O": 0.09, "Si": 0.0, "Hf": 0.0, "Ca": 0.0, "U": 0.91}, "threshold_shift_V": -2.082, "largest_force_left_eV_per_angstrom": 0.132, "dopants": {"Ca": {"effective_coordination_number": 4.39, "oxygen_bond_angstrom": 2.314, "share_of_its_oxygens_on_Si": 0.5, "share_of_its_oxygens_on_Hf": 0.28}, "U": {"effective_coordination_number": 4.1, "oxygen_bond_angstrom": 2.005, "share_of_its_oxygens_on_Si": 0.18, "share_of_its_oxygens_on_Hf": 0.41}}, "Si_O_Si_bridges": 44, "oxygens_on_one_Si": 8, "O_O_bonds": 0}, "structure_from_the_learned_potentials": {"cell_angstrom": [10.5, 10.5, 30.0], "elements": "O O Si O O O O O O O Si O O O Si Si O O Si Si O O Si Si O O Si O Si Si O Si Si Si Si Si O Si Si O Si O Si O O O O O Si O O O O O O Si O O O O O O O Si O O Si O O O O O Hf O O Hf O O O O O Hf Hf Hf O Hf O O O O Hf O O O Hf O O Hf Hf O O O O O O O Hf O O O Hf Hf Hf O O O O O O O O Hf O O O Hf Hf Hf O Hf O Hf O O Hf O O O O Hf Hf Hf O O O Ca O Ca O O O O O U O O O U O O U U Ca O O Ca O O", "tags": "010111010010110100001001011111000111000000000101000011110111110111111000211212212211112222212211112211211212211121122121221121121222211211221221111111111111111111111111", "positions_angstrom": [[8.918, 8.432, 8.535], [3.488, 0.184, 12.625], [9.775, 1.052, 7.301], [8.007, 10.272, 10.253], [9.833, 8.536, 10.976], [5.595, 0.39, 11.112], [4.837, 8.443, 8.132], [6.299, 3.176, 16.09], [6.283, 1.078, 8.748], [0.777, 1.049, 6.714], [6.468, 7.91, 11.973], [5.702, 6.305, 5.704], [10.014, 2.821, 10.888], [4.607, 6.543, 10.043], [7.134, 6.383, 6.576], [7.841, 6.491, 15.632], [3.78, 4.45, 5.449], [2.109, 9.531, 5.589], [1.842, 8.138, 6.43], [5.511, 2.351, 8.103], [7.291, 8.817, 13.0], [2.535, 3.349, 7.403], [4.111, 5.93, 6.1], [8.545, 3.44, 10.589], [6.579, 3.515, 7.88], [9.707, 9.686, 13.395], [0.287, 1.554, 10.204], [5.262, 4.344, 11.277], [8.462, 8.904, 14.129], [8.517, 8.762, 10.059], [4.159, 5.885, 7.724], [8.142, 3.76, 7.602], [2.794, 3.078, 8.972], [0.172, 9.487, 12.089], [3.945, 5.22, 10.882], [7.301, 3.634, 14.901], [8.94, 2.442, 7.001], [2.239, 0.499, 6.287], [9.228, 8.556, 6.944], [8.087, 7.658, 6.174], [5.133, 6.892, 8.567], [8.111, 5.044, 6.577], [3.501, 2.99, 6.138], [4.367, 2.756, 9.172], [4.866, 2.257, 6.628], [1.728, 2.056, 9.613], [2.849, 6.98, 5.781], [7.982, 4.602, 11.564], [3.508, 9.333, 8.462], [3.264, 0.193, 7.568], [6.653, 6.576, 8.119], [2.259, 8.384, 7.999], [7.245, 7.857, 10.547], [8.803, 7.4, 14.629], [1.621, 3.619, 16.677], [4.321, 9.987, 11.5], [0.204, 7.961, 6.487], [2.824, 4.472, 9.904], [7.446, 2.263, 10.738], [6.279, 6.402, 12.527], [4.947, 8.527, 11.977], [3.261, 5.352, 15.103], [8.663, 4.085, 9.113], [6.841, 0.863, 10.244], [3.456, 9.576, 10.079], [8.11, 2.228, 14.695], [6.503, 4.813, 12.22], [0.423, 0.408, 11.31], [3.189, 5.962, 12.057], [9.102, 10.183, 6.692], [2.8, 1.732, 5.356], [9.939, 0.973, 8.921], [10.321, 8.033, 24.217], [5.121, 10.412, 20.969], [8.502, 1.271, 17.192], [6.82, 2.785, 24.22], [1.509, 5.151, 21.001], [1.574, 4.078, 24.592], [3.321, 1.31, 22.83], [5.018, 7.886, 20.721], [10.319, 9.284, 22.634], [3.321, 2.784, 24.218], [5.085, 1.17, 19.259], [10.397, 9.138, 20.488], [8.586, 6.512, 17.103], [8.34, 6.384, 19.133], [8.571, 1.639, 24.644], [3.321, 6.56, 22.832], [6.822, 6.56, 22.832], [8.569, 9.328, 24.592], [8.571, 5.447, 23.119], [10.319, 2.544, 18.878], [10.322, 6.562, 22.828], [1.57, 1.637, 24.642], [1.565, 1.198, 19.151], [1.726, 6.41, 17.171], [0.524, 8.149, 18.664], [10.309, 3.833, 20.473], [3.321, 8.034, 24.219], [5.07, 1.638, 24.643], [1.559, 10.469, 20.933], [8.721, 7.934, 20.393], [10.32, 1.311, 22.831], [8.59, 2.678, 20.787], [6.686, 7.62, 18.927], [5.071, 6.888, 24.644], [5.063, 6.398, 19.247], [6.82, 9.283, 22.635], [10.32, 4.035, 22.637], [5.043, 5.182, 20.939], [6.832, 9.032, 20.465], [8.574, 1.257, 19.316], [6.822, 8.033, 24.219], [1.613, 7.878, 20.865], [10.294, 5.385, 19.003], [5.066, 4.078, 24.592], [8.567, 4.08, 24.594], [6.761, 5.12, 19.05], [6.821, 1.31, 22.832], [5.176, 0.804, 17.176], [8.573, 6.887, 24.644], [5.071, 0.197, 23.119], [8.576, 10.412, 20.994], [1.583, 2.637, 20.674], [3.32, 4.034, 22.634], [3.298, 3.719, 20.521], [6.794, 3.747, 20.529], [1.569, 0.198, 23.116], [5.012, 2.626, 20.765], [5.07, 5.448, 23.119], [5.07, 9.328, 24.592], [8.569, 0.199, 23.119], [6.82, 4.033, 22.636], [3.185, 5.168, 19.099], [3.346, 9.049, 20.547], [1.569, 9.328, 24.59], [5.463, 0.477, 14.655], [8.544, 5.191, 20.928], [3.321, 9.282, 22.634], [10.321, 2.784, 24.22], [1.581, 6.46, 19.381], [1.57, 5.448, 23.119], [1.569, 6.887, 24.644], [6.868, 10.404, 19.042], [0.43, 8.763, 15.882], [4.398, 7.047, 14.271], [4.81, 5.521, 17.255], [2.094, 7.439, 10.853], [3.335, 10.47, 19.139], [3.679, 2.482, 15.213], [1.549, 0.859, 14.526], [1.49, 8.691, 12.39], [6.41, 4.035, 13.607], [1.888, 8.585, 17.039], [1.694, 0.202, 17.174], [3.292, 7.768, 18.796], [3.369, 2.523, 18.744], [6.835, 1.065, 16.105], [6.793, 2.387, 19.002], [10.281, 0.064, 19.075], [3.393, 0.637, 14.83], [3.345, 4.389, 16.759], [10.219, 0.458, 15.777], [6.33, 6.833, 15.389], [8.304, 4.886, 15.247], [10.384, 5.081, 16.685], [3.279, 8.958, 15.447], [8.065, 9.873, 15.353]]}, "structure_after_r2SCAN": {"cell_angstrom": [10.5, 10.5, 30.0], "elements": "O O Si O O O O O O O Si O O O Si Si O O Si Si O O Si Si O O Si O Si Si O Si Si Si Si Si O Si Si O Si O Si O O O O O Si O O O O O O Si O O O O O O O Si O O Si O O O O O Hf O O Hf O O O O O Hf Hf Hf O Hf O O O O Hf O O O Hf O O Hf Hf O O O O O O O Hf O O O Hf Hf Hf O O O O O O O O Hf O O O Hf Hf Hf O Hf O Hf O O Hf O O O O Hf Hf Hf O O O Ca O Ca O O O O O U O O O U O O U U Ca O O Ca O O", "tags": "010111010010110100001001011111000111000000000101000011110111110111111000211212212211112222212211112211211212211121122121221121121222211211221221111111111111111111111111", "positions_angstrom": [[8.918, 8.432, 8.535], [3.464, 0.125, 12.693], [9.775, 1.052, 7.301], [7.982, 10.264, 10.247], [9.806, 8.506, 10.95], [5.55, 0.384, 11.112], [4.837, 8.443, 8.132], [6.208, 3.078, 15.96], [6.283, 1.078, 8.748], [0.777, 1.049, 6.714], [6.418, 7.87, 11.92], [5.702, 6.305, 5.704], [10.004, 2.792, 10.89], [4.578, 6.566, 10.027], [7.134, 6.383, 6.576], [7.516, 6.508, 15.464], [3.78, 4.45, 5.449], [2.109, 9.531, 5.589], [1.842, 8.138, 6.43], [5.511, 2.351, 8.103], [7.274, 8.826, 12.864], [2.535, 3.349, 7.403], [4.111, 5.93, 6.1], [8.54, 3.418, 10.587], [6.579, 3.515, 7.88], [9.663, 9.652, 13.346], [0.29, 1.536, 10.208], [5.246, 4.347, 11.169], [8.381, 8.886, 14.048], [8.478, 8.75, 10.052], [4.159, 5.885, 7.724], [8.142, 3.76, 7.602], [2.794, 3.078, 8.972], [0.155, 9.447, 12.068], [3.927, 5.233, 10.84], [7.221, 3.53, 14.782], [8.94, 2.442, 7.001], [2.239, 0.499, 6.287], [9.228, 8.556, 6.944], [8.087, 7.658, 6.174], [5.133, 6.892, 8.567], [8.111, 5.044, 6.577], [3.501, 2.99, 6.138], [4.367, 2.756, 9.172], [4.866, 2.257, 6.628], [1.727, 2.057, 9.615], [2.849, 6.98, 5.781], [7.976, 4.591, 11.542], [3.508, 9.333, 8.462], [3.264, 0.193, 7.568], [6.653, 6.576, 8.119], [2.259, 8.384, 7.999], [7.188, 7.841, 10.478], [8.621, 7.361, 14.542], [1.176, 3.738, 16.422], [4.279, 9.975, 11.528], [0.204, 7.961, 6.487], [2.798, 4.487, 9.869], [7.431, 2.251, 10.729], [6.261, 6.357, 12.446], [4.903, 8.495, 11.946], [2.84, 5.44, 14.829], [8.663, 4.085, 9.113], [6.809, 0.85, 10.259], [3.433, 9.588, 10.074], [8.146, 2.215, 14.631], [6.471, 4.768, 12.157], [0.439, 0.361, 11.282], [3.162, 5.976, 12.008], [9.102, 10.183, 6.692], [2.8, 1.732, 5.356], [9.939, 0.973, 8.921], [9.871, 7.917, 24.055], [4.631, 10.293, 20.741], [8.174, 1.181, 17.107], [6.37, 2.669, 24.057], [1.087, 5.04, 20.814], [1.124, 3.962, 24.429], [2.871, 1.194, 22.667], [4.613, 7.758, 20.608], [9.869, 9.169, 22.471], [2.871, 2.668, 24.055], [4.603, 1.041, 19.05], [9.971, 9.014, 20.354], [8.153, 6.542, 16.971], [7.894, 6.262, 18.98], [8.121, 1.524, 24.481], [2.871, 6.445, 22.669], [6.372, 6.444, 22.669], [8.119, 9.212, 24.429], [8.121, 5.332, 22.956], [9.896, 2.425, 18.772], [9.872, 6.446, 22.665], [1.12, 1.522, 24.479], [1.097, 1.124, 19.065], [1.425, 6.402, 17.002], [0.209, 8.121, 18.492], [9.862, 3.752, 20.319], [2.871, 7.918, 24.056], [4.62, 1.522, 24.481], [1.162, 10.348, 20.777], [8.307, 7.83, 20.191], [9.87, 1.195, 22.668], [8.135, 2.576, 20.633], [6.246, 7.496, 18.79], [4.621, 6.772, 24.481], [4.634, 6.294, 19.116], [6.37, 9.168, 22.472], [9.87, 3.919, 22.475], [4.579, 5.044, 20.774], [6.391, 8.927, 20.288], [8.142, 1.131, 19.219], [6.372, 7.917, 24.056], [1.148, 7.736, 20.717], [9.875, 5.323, 18.793], [4.616, 3.963, 24.43], [8.117, 3.964, 24.431], [6.314, 4.984, 18.873], [6.371, 1.195, 22.669], [4.642, 0.776, 16.921], [8.123, 6.772, 24.481], [4.621, 0.082, 22.956], [8.096, 10.288, 20.833], [1.109, 2.535, 20.589], [2.87, 3.918, 22.471], [2.853, 3.57, 20.387], [6.331, 3.616, 20.363], [1.119, 0.082, 22.954], [4.579, 2.49, 20.588], [4.62, 5.332, 22.957], [4.62, 9.212, 24.429], [8.119, 0.083, 22.956], [6.37, 3.917, 22.473], [2.761, 4.965, 18.878], [2.912, 8.892, 20.41], [1.119, 9.213, 24.427], [5.444, 0.594, 14.558], [8.111, 5.082, 20.748], [2.871, 9.167, 22.472], [9.871, 2.668, 24.057], [1.179, 6.337, 19.211], [1.12, 5.332, 22.957], [1.119, 6.772, 24.481], [6.429, 10.258, 18.798], [0.214, 8.767, 15.777], [4.074, 7.111, 14.094], [4.35, 5.68, 17.029], [1.962, 7.365, 10.785], [2.816, 10.139, 18.823], [3.405, 2.566, 15.14], [1.4, 0.941, 14.33], [1.454, 8.611, 12.359], [6.321, 3.885, 13.466], [1.583, 8.716, 17.026], [1.269, 0.324, 16.982], [2.894, 7.57, 18.743], [2.87, 2.258, 18.714], [6.572, 0.955, 16.057], [6.329, 2.222, 18.829], [9.838, -0.059, 18.958], [3.182, 0.709, 14.916], [2.866, 4.576, 16.536], [9.958, 0.684, 15.485], [6.045, 6.923, 15.136], [8.033, 4.927, 15.09], [10.034, 5.306, 16.405], [3.022, 9.13, 15.448], [7.939, 9.873, 15.227]]}, "run_times": ["melt and quench of 2 cells with the learned potential PET-MAD, 64 runs (168 atoms): 3,967 to 7,503 s each on 4 vCPUs (AMD EPYC).", "r²SCAN relaxation, 128 runs (168 atoms): 435 to 2,648 s each on 16 vCPUs (AMD EPYC, Intel Xeon).", "HSE06 single point, 4 runs (168 atoms): 721 to 2,052 s each on 16 vCPUs (AMD EPYC, Intel Xeon)."]}